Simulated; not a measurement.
{"material": "amorphous SiO₂/largely crystalline HfO₂ with an oxide layer of 50% Al and 50% Ce, at 10.9×10¹⁴ cations/cm²", "family": "thinner and thicker dipole layers between amorphous silica and largely crystalline hafnia", "design": {"dopant": "Al", "codopant": "Ce", "share": 50, "cations": 12}, "added_cations_1e14_per_cm2": {"Al": 5.44, "Ce": 5.44}, "method": "Learned potentials made this structure. NEP89 quenched the two films, and PET-MAD relaxed them, and then, with every mass set to 25 u, melted the middle of the stack at 5000 K, held it at 3200 K for 4.5 ps, cooled it to 1400 K in 9 ps and then to 100 K, and relaxed it. r²SCAN at 500 eV (PAW, Γ point, dipole correction) then relaxed it for up to 12 steps, towards 0.12 eV/Å. Atoms tagged 0 stayed where the potentials put them, and those tagged 2 moved as one body. The undoped stacks' and crystalline oxides' values were calculated beforehand in the DFT code, with the same PAW files. A threshold shift is the vacuum step of a blank, which is the same stack with a layer of HfO₂, less this stack's. The blank's layer has as many cations as this one. What HSE06 adds to the blank is taken from a blank with eight. No cell was tested for whether bonds still join the silica to the hafnia.", "check_against_measurements": "At this dose the method failed its check. With La, Al and Y, mean shifts from the blank were 0.37 V off, where predicting no shift gives 0.29, though the three came out in the measured order. From the stack with no layer, which wasn't the check's zero, they were 0.20 V off. The measured values were interpolated or scaled from other doses, and the other elements and quantities are unchecked at this one. Measured with Al alone, in other stacks: +40 mV for each 10¹⁴/cm² (Suarez-Segovia et al., IEEE Electron Device Letters), and +0.12 V for 0.56 nm of its oxide (Zheng et al., IEEE Transactions on Electron Devices, 2022). No measured shift was compared for Ce.", "limits": "There is no silicon channel, gate metal or fixed charge, and the layer was put at the interface by hand. The potentials have no explicit long-range electrostatics. PET-MAD's energies favour large dipoles more than r²SCAN's do, so it probably exaggerates differences between layers. The slab's free faces can set its gap. The melt's height is fixed by an assumed volume for each oxide, which the added thickness mostly repeats.", "note": "This is one small glass. Its step scatters from glass to glass by 0.6 to 1.2 V, depending on the layer, so only the mean of many is a prediction. A state's shares are as the DFT code divides it among the atoms, and another division would give other shares.", "zero_of_the_shifts": "The blank only adds HfO₂ to HfO₂, which should shift nothing, yet its vacuum step lies 0.41 ± 0.05 V from that of the stack with no layer, for an unknown cause. So the zero of these shifts is unsure by about that much, and those from the blank were mostly more negative than the measured ones.", "threshold_shift_of_all_cells_V": {"mean": -0.475, "standard_error": 0.065, "cells": 122, "mean_from_the_stack_with_no_layer": -0.058}, "r2SCAN": {"vacuum_step_hafnia_less_silica_eV": -0.25, "slab_gap_eV": 0.323, "highest_filled_state_shares": {"Si": 0.0, "O": 0.94, "Hf": 0.01, "Ce": 0.02, "Al": 0.03}, "lowest_empty_state_shares": {"Si": 0.0, "O": 0.03, "Hf": 0.0, "Ce": 0.97, "Al": 0.0}, "threshold_shift_V": -1.065, "largest_force_left_eV_per_angstrom": 0.245, "dopants": {"Al": {"effective_coordination_number": 4.54, "oxygen_bond_angstrom": 1.826, "share_of_its_oxygens_on_Si": 0.39, "share_of_its_oxygens_on_Hf": 0.43}, "Ce": {"effective_coordination_number": 4.25, "oxygen_bond_angstrom": 2.166, "share_of_its_oxygens_on_Si": 0.36, "share_of_its_oxygens_on_Hf": 0.44}}, "Si_O_Si_bridges": 40, "oxygens_on_one_Si": 17, "O_O_bonds": 0}, "structure_from_the_learned_potentials": {"cell_angstrom": [10.5, 10.5, 30.0], "elements": "Si Si Si Si O Si O O O O O O O O Si O Si O O O O Si Si O Si O Si Si O Si O Si O O Si O O Si Si O Si O O O Si O Si O O O O O O O O Si O O O Si O O O O O O Si O O O Si O O O O Hf Hf Hf O O Hf O Hf O Hf O O Hf O O Hf Hf O O Hf Hf O O Hf Hf O O O O Hf O O Hf O Hf O O Hf O O O O O O O Hf O O O O Hf Hf O O O O O Hf Hf O O O O O O O O Hf Hf Ce O O Ce O O O Ce Al O O O O O Ce Al O Ce O O O O O O Al O Al Al O Al O O Ce", "tags": "101101010100101010011001100100000010100100011100110111110010110101011110122222222111122111122121111111221112212121212212111211212211122212122222111111111111111111111111111111111", "positions_angstrom": [[7.626, 6.511, 14.464], [0.029, 0.477, 6.143], [2.509, 6.595, 11.765], [2.799, 1.8, 9.894], [0.359, 4.674, 5.504], [8.525, 1.642, 10.597], [9.82, 3.483, 7.526], [8.852, 0.202, 9.809], [0.684, 6.24, 7.714], [7.126, 1.088, 11.262], [0.181, 1.954, 5.492], [3.672, 9.9, 7.795], [2.833, 6.295, 10.199], [10.15, 7.222, 5.515], [4.866, 3.734, 9.412], [7.643, 7.976, 5.593], [9.282, 5.738, 10.377], [6.54, 6.491, 7.391], [8.519, 3.264, 5.223], [5.944, 10.164, 9.747], [2.421, 5.16, 12.515], [5.299, 6.483, 8.403], [2.772, 0.63, 7.194], [3.339, 3.41, 10.055], [5.606, 1.161, 10.528], [7.267, 3.893, 7.445], [9.726, 9.904, 8.664], [5.125, 5.382, 15.654], [4.418, 3.445, 7.894], [9.18, 8.419, 6.019], [9.658, 9.838, 5.344], [4.358, 3.107, 6.324], [4.987, 6.878, 5.312], [2.139, 1.494, 8.422], [2.84, 4.207, 13.785], [1.559, 10.446, 6.352], [1.307, 1.105, 14.058], [0.732, 6.16, 6.084], [6.57, 6.749, 5.802], [5.148, 7.965, 8.977], [3.713, 6.039, 5.975], [9.44, 8.628, 7.638], [3.912, 6.239, 7.579], [5.926, 2.723, 9.982], [4.506, 9.489, 9.222], [7.56, 7.335, 13.064], [8.556, 4.02, 8.4], [9.779, 0.637, 7.588], [3.109, 10.068, 13.063], [7.679, 10.36, 13.603], [2.232, 6.563, 5.582], [4.143, 4.894, 14.464], [5.388, 5.268, 9.488], [9.816, 9.415, 12.136], [8.495, 2.882, 9.546], [0.02, 8.429, 11.06], [7.074, 5.351, 5.152], [8.817, 5.601, 8.723], [9.299, 2.17, 11.91], [9.993, 3.36, 5.915], [9.282, 7.372, 10.638], [1.914, 1.484, 11.153], [3.708, 4.437, 5.627], [0.364, 9.223, 9.65], [3.584, 1.677, 6.235], [8.524, 4.904, 11.509], [7.146, 3.866, 5.821], [4.178, 1.044, 9.584], [3.58, 9.24, 10.551], [9.444, 3.041, 14.373], [3.935, 9.053, 12.152], [5.812, 2.971, 5.59], [1.874, 10.377, 17.118], [0.729, 6.681, 24.795], [7.732, 6.681, 24.788], [4.232, 0.062, 23.317], [5.981, 2.727, 24.418], [7.731, 0.064, 23.319], [5.981, 4.197, 23.025], [9.484, 6.726, 22.832], [9.48, 2.726, 24.424], [5.604, 0.735, 18.73], [2.233, 6.41, 17.317], [7.759, 5.57, 21.228], [9.309, 1.357, 20.677], [5.983, 6.725, 22.832], [9.482, 4.198, 23.034], [7.717, 4.212, 19.692], [0.64, 0.639, 21.321], [9.189, 8.441, 18.003], [5.62, 2.161, 17.159], [7.732, 5.312, 23.315], [7.727, 3.874, 24.845], [9.473, 5.251, 19.27], [0.732, 5.314, 23.32], [0.8, 9.226, 18.521], [4.095, 5.437, 21.148], [8.171, 7.981, 20.658], [2.402, 1.48, 20.713], [4.322, 4.296, 19.314], [2.568, 5.403, 19.07], [0.85, 7.859, 16.873], [2.478, 1.478, 22.835], [2.48, 9.45, 23.034], [0.104, 3.697, 18.351], [9.042, 4.037, 16.689], [4.331, 7.946, 20.727], [0.729, 0.064, 23.321], [5.983, 1.474, 22.835], [6.228, 7.094, 20.656], [2.478, 6.728, 22.837], [4.105, 6.002, 16.769], [4.231, 5.313, 23.316], [2.32, 10.374, 19.546], [4.233, 6.679, 24.79], [2.663, 7.921, 18.689], [9.48, 9.449, 23.029], [4.232, 3.872, 24.843], [4.348, 0.298, 21.15], [5.982, 9.446, 23.028], [5.935, 1.629, 20.642], [6.144, 3.118, 18.997], [0.582, 2.479, 16.739], [0.731, 1.432, 24.796], [0.873, 5.587, 21.274], [9.705, 6.632, 20.724], [2.481, 2.726, 24.421], [6.038, 5.589, 19.327], [7.73, 9.123, 24.845], [0.728, 9.124, 24.846], [7.597, 0.267, 21.025], [0.66, 7.918, 20.174], [2.539, 6.757, 20.644], [2.48, 7.977, 24.422], [4.232, 9.121, 24.844], [0.732, 3.874, 24.848], [7.97, 4.941, 14.2], [7.732, 1.432, 24.794], [9.579, 10.346, 19.367], [4.23, 1.43, 24.79], [2.481, 4.199, 23.032], [9.481, 1.477, 22.838], [5.982, 7.975, 24.418], [9.48, 7.976, 24.418], [4.314, 9.479, 19.153], [7.169, 1.892, 15.863], [7.589, 2.831, 21.121], [2.382, 1.523, 16.08], [1.55, 4.104, 14.728], [0.863, 5.043, 16.99], [3.642, 7.485, 12.484], [7.516, 9.016, 11.89], [8.181, 9.147, 19.308], [4.125, 2.771, 20.589], [9.044, 2.66, 19.124], [6.39, 8.646, 19.181], [3.313, 2.667, 13.52], [3.832, 3.064, 17.674], [1.81, 4.999, 8.976], [2.586, 1.216, 12.761], [6.984, 2.863, 13.367], [9.739, 0.61, 13.986], [0.294, 5.116, 10.335], [1.169, 7.536, 11.735], [9.818, 9.772, 15.486], [4.571, 1.092, 15.802], [6.143, 6.536, 15.16], [4.753, 1.3, 11.927], [7.82, 3.555, 15.473], [1.262, 2.75, 19.688], [9.658, 8.216, 16.316], [0.043, 3.863, 15.621], [6.07, 4.129, 16.188], [8.53, 3.684, 12.847], [8.754, 7.102, 15.415], [5.512, 9.292, 12.486], [5.908, 1.23, 13.792]]}, "structure_after_r2SCAN": {"cell_angstrom": [10.5, 10.5, 30.0], "elements": "Si Si Si Si O Si O O O O O O O O Si O Si O O O O Si Si O Si O Si Si O Si O Si O O Si O O Si Si O Si O O O Si O Si O O O O O O O O Si O O O Si O O O O O O Si O O O Si O O O O Hf Hf Hf O O Hf O Hf O Hf O O Hf O O Hf Hf O O Hf Hf O O Hf Hf O O O O Hf O O Hf O Hf O O Hf O O O O O O O Hf O O O O Hf Hf O O O O O Hf Hf O O O O O O O O Hf Hf Ce O O Ce O O O Ce Al O O O O O Ce Al O Ce O O O O O O Al O Al Al O Al O O Ce", "tags": "101101010100101010011001100100000010100100011100110111110010110101011110122222222111122111122121111111221112212121212212111211212211122212122222111111111111111111111111111111111", "positions_angstrom": [[7.606, 6.734, 14.424], [0.029, 0.477, 6.143], [2.483, 6.727, 11.781], [2.814, 1.818, 9.875], [0.359, 4.674, 5.504], [8.567, 1.679, 10.619], [9.82, 3.483, 7.526], [8.863, 0.221, 9.816], [0.684, 6.24, 7.714], [7.142, 1.132, 11.23], [0.181, 1.954, 5.492], [3.672, 9.9, 7.795], [2.882, 6.431, 10.226], [10.15, 7.222, 5.515], [4.867, 3.743, 9.404], [7.643, 7.976, 5.593], [9.298, 5.848, 10.336], [6.54, 6.491, 7.391], [8.519, 3.264, 5.223], [5.959, 10.193, 9.697], [2.318, 5.266, 12.457], [5.299, 6.483, 8.403], [2.772, 0.63, 7.194], [3.341, 3.439, 10.053], [5.632, 1.198, 10.466], [7.267, 3.893, 7.445], [9.726, 9.904, 8.664], [5.079, 5.598, 15.428], [4.418, 3.445, 7.894], [9.18, 8.419, 6.019], [9.658, 9.838, 5.344], [4.358, 3.107, 6.324], [4.987, 6.878, 5.312], [2.139, 1.494, 8.422], [2.769, 4.269, 13.67], [1.559, 10.446, 6.352], [1.132, 1.234, 14.005], [0.732, 6.16, 6.084], [6.57, 6.749, 5.802], [5.144, 7.97, 8.971], [3.713, 6.039, 5.975], [9.44, 8.628, 7.638], [3.912, 6.239, 7.579], [5.965, 2.746, 9.912], [4.513, 9.498, 9.208], [7.796, 7.568, 13.049], [8.556, 4.02, 8.4], [9.779, 0.637, 7.588], [3.062, 10.181, 13.032], [7.648, 10.559, 13.586], [2.232, 6.563, 5.582], [4.075, 4.959, 14.332], [5.369, 5.282, 9.493], [9.816, 9.535, 12.145], [8.522, 2.895, 9.548], [-0.006, 8.54, 11.075], [7.074, 5.351, 5.152], [8.817, 5.601, 8.723], [9.303, 2.258, 11.926], [9.993, 3.36, 5.915], [9.279, 7.48, 10.583], [1.87, 1.501, 11.087], [3.708, 4.437, 5.627], [0.392, 9.272, 9.64], [3.584, 1.677, 6.235], [8.55, 5.003, 11.448], [7.146, 3.866, 5.821], [4.197, 1.087, 9.529], [3.591, 9.285, 10.546], [9.417, 3.261, 14.37], [3.925, 9.161, 12.161], [5.812, 2.971, 5.59], [1.629, 10.728, 16.663], [0.826, 7.105, 24.407], [7.83, 7.105, 24.4], [4.329, 0.486, 22.929], [6.078, 3.151, 24.03], [7.829, 0.488, 22.931], [6.078, 4.621, 22.637], [9.581, 7.15, 22.444], [9.578, 3.15, 24.036], [5.764, 1.124, 18.461], [2.245, 6.883, 17.005], [7.855, 5.968, 20.794], [9.451, 1.818, 20.332], [6.08, 7.149, 22.444], [9.579, 4.622, 22.646], [7.907, 4.668, 19.229], [0.779, 1.05, 20.887], [9.16, 8.529, 18.36], [5.643, 2.479, 16.934], [7.829, 5.736, 22.927], [7.825, 4.298, 24.457], [9.609, 5.84, 18.895], [0.829, 5.738, 22.932], [0.824, 9.761, 18.287], [4.174, 5.889, 20.714], [8.077, 8.478, 20.702], [2.59, 1.919, 20.375], [4.409, 4.76, 18.951], [2.444, 5.794, 18.695], [0.688, 8.215, 16.854], [2.575, 1.902, 22.447], [2.578, 9.874, 22.646], [0.514, 4.408, 18.329], [8.977, 4.406, 16.64], [4.373, 8.39, 20.448], [0.827, 0.488, 22.933], [6.08, 1.898, 22.447], [6.257, 7.461, 20.343], [2.575, 7.152, 22.449], [4.112, 6.261, 16.56], [4.329, 5.737, 22.928], [2.48, 10.97, 18.984], [4.33, 7.103, 24.403], [2.775, 8.347, 18.354], [9.578, 9.873, 22.641], [4.329, 4.296, 24.455], [4.433, 0.724, 20.778], [6.079, 9.87, 22.64], [6.05, 2.119, 20.29], [6.25, 3.566, 18.637], [0.674, 2.978, 16.829], [0.828, 1.856, 24.408], [0.875, 6.097, 20.863], [9.722, 7.294, 20.271], [2.578, 3.15, 24.033], [6.108, 6.021, 18.916], [7.827, 9.547, 24.457], [0.825, 9.548, 24.458], [7.714, 0.639, 20.602], [0.857, 8.526, 20.019], [2.543, 7.215, 20.305], [2.577, 8.401, 24.034], [4.329, 9.545, 24.457], [0.829, 4.298, 24.46], [8.016, 5.191, 14.118], [7.829, 1.855, 24.406], [9.604, 10.826, 18.962], [4.328, 1.854, 24.402], [2.579, 4.623, 22.644], [9.578, 1.901, 22.45], [6.079, 8.399, 24.03], [9.578, 8.399, 24.03], [4.425, 9.867, 18.887], [7.215, 2.174, 15.688], [7.721, 3.23, 20.677], [2.36, 1.958, 15.957], [1.512, 4.08, 14.635], [0.875, 5.534, 16.58], [3.584, 7.602, 12.552], [7.536, 9.212, 11.859], [8.14, 9.703, 19.383], [4.315, 3.232, 20.269], [9.488, 3.276, 19.011], [6.46, 9.044, 18.948], [3.23, 2.737, 13.358], [3.848, 3.401, 17.415], [1.873, 5.14, 9.024], [2.386, 1.269, 12.748], [6.944, 3.09, 13.173], [9.569, 0.788, 14.29], [0.338, 5.284, 10.324], [1.139, 7.638, 11.741], [9.427, 9.996, 15.873], [4.555, 1.382, 15.648], [6.012, 6.752, 14.805], [4.762, 1.355, 11.837], [7.84, 3.865, 15.4], [1.651, 3.395, 19.564], [9.414, 8.37, 16.589], [-0.012, 4.167, 15.608], [6.078, 4.418, 15.978], [8.54, 3.813, 12.784], [8.478, 7.323, 15.631], [5.502, 9.35, 12.472], [5.872, 1.462, 13.679]]}, "run_times": ["melt and quench of 2 cells with the learned potential PET-MAD, 64 runs (177 atoms): 2,208 to 4,843 s each on 4 vCPUs (AMD EPYC, Intel Xeon).", "r²SCAN relaxation, 127 runs (177 atoms): 506 to 12,526 s each on 16 vCPUs (AMD EPYC, Intel Xeon).", "HSE06 single point, 4 runs (177 atoms): 598 to 713 s each on 16 vCPUs (AMD EPYC).", "r²SCAN relaxation, with no result as it passed its time limit: 21,604 s on 16 vCPUs (AMD EPYC)."]}